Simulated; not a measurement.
{"material": "amorphous Al₅₈Si₂₄Zr₁₈ oxide", "family": "amorphous high-κ oxides", "design": {"base": "Al", "second": "Zr", "second_percent": 18, "third": "Si", "third_percent": 24, "fourth": null, "fourth_percent": 0, "nitrogen": 0}, "nominal_atomic_percent": {"Al": 21.4, "O": 63.1, "Si": 8.86, "Zr": 6.64}, "method": "One cell of this glass, which learned potentials quenched from the melt and DFT then relaxed. One cell's values scatter about the glass's. Springs kept the hot anions from pairing. So fast a quench leaves more disorder than a real glass has, and the composition may really crystallise or unmix. VASP then calculated the cells in r²SCAN+rVV10 at one k-point, without spin. A cell counts as relaxed if no force is over 0.15 eV/Å. A learned potential proposes how the ions follow a strain or a field, and directions in which it slides are pinned. That can leave one cell's modulus a fifth too high. The moduli are Voigt's averages, an upper bound. Neighbours are counted within 1.32 times the cation's usual distance to its three nearest anions, and their means are over the cations. The mean bond length averages each kind of bond's median. The formation energy is from the elements' crystals and molecules, whose runs had their own cutoff and k-meshes, with no correction. The electrons' responses are plain r²SCAN's. The spectrum is of independent electrons on a finer mesh, with the empty bands raised by HSE06's shift. Tauc's line is fitted where α is 30,000 to 200,000 per cm, and no gap is given where it ends well below the cells' lowest transitions. The index is at 633 nm, from ε∞ in a finite field, with that spectrum's dispersion.", "check_against_measurements": {"summary": "Against measurements on dense films and bulk glasses of oxides and oxynitrides, this method's mean error, and its root-mean-square error in a change, were: density 1% low and 5% (45 cases); Young's modulus 18% low and 21% (29 cases); index 1% high and 3% (34 cases); dielectric constant κ 3% low and 37% (76 cases); Tauc gap 13% low and 23% (31 cases, and 1 with no value). Over amorphous materials of all sorts, they were 1% high and 2% for 50 bond lengths, and 1% high and 13% for 53 coordination numbers. No formation energy or thermal conductivity was compared.", "properties": {"density": {"bar": "met", "least_change_taken_as_resolved": "12%"}, "Young's modulus": {"bar": "missed, with an error in a change of 21% (23% among films), against a bar of 11% and 64% for predicting no change", "least_change_taken_as_resolved": "26%"}, "refractive index": {"bar": "missed, with an error in a change of 4.1% among films, against a bar of 3.5% and 19% for predicting no change", "least_change_taken_as_resolved": "7%"}, "dielectric constant κ": {"bar": "missed, with an error in a change of 37% (45% among films), against a bar of 15% and 90% for predicting no change", "least_change_taken_as_resolved": "57%"}, "Tauc gap": {"bar": "missed, with an error in a change of 23%, against a bar of 9% and 39% for predicting no change", "least_change_taken_as_resolved": "26%"}, "mean bond length": {"bar": "missed, with an error in a change of 2.7% among films, against a bar of 2% and 22% for predicting no change", "least_change_taken_as_resolved": "4%"}, "mean coordination number": {"bar": "missed, with an error in a change of 13% (15% among films), against a bar of 10% and 69% for predicting no change", "least_change_taken_as_resolved": "17%"}}}, "atoms_in_the_cell": {"Al": 22, "O": 65, "Si": 9, "Zr": 7}, "density_g_per_cm3": 3.596, "youngs_modulus_gpa": 135.606, "mean_coordination": 4.921, "mean_bond_length_angstrom": 1.873, "formation_energy_ev_per_atom": -3.211, "static_dielectric_constant": 9.966, "refractive_index": 1.769, "tauc_gap_ev": 5.224, "bulk_modulus_gpa": 106.505, "shear_modulus_gpa": 52.651, "electronic_dielectric_constant": 3.067, "hse06_gap_between_levels_at_gamma_ev": 4.685, "failures": [], "structure_from_the_learned_potential": {"cubic_cell_side_angstrom": 10.535, "positions_angstrom": {"Al": [[2.617, 7.06, 0.17], [8.793, 3.138, 6.077], [0.428, 5.165, 5.708], [10.073, 10.329, 0.882], [1.611, 9.658, 9.479], [2.689, 7.098, 5.611], [5.135, 6.195, 6.847], [10.076, 7.301, 0.482], [5.042, 2.369, 0.926], [7.376, 0.708, 6.309], [7.885, 7.867, 6.079], [7.623, 9.253, 1.719], [2.644, 0.399, 1.559], [5.236, 0.122, 2.868], [1.019, 2.092, 5.384], [4.465, 9.723, 10.234], [10.019, 1.29, 8.273], [1.064, 7.176, 3.09], [3.44, 5.691, 2.58], [1.826, 9.976, 6.833], [0.064, 4.27, 9.113], [3.463, 4.425, 9.041]], "O": [[8.219, 0.583, 7.867], [7.98, 1.819, 5.114], [6.517, 2.597, 8.689], [9.321, 8.801, 1.468], [6.481, 7.579, 7.263], [8.319, 7.041, 4.649], [10.408, 5.926, 9.805], [2.961, 2.048, 5.372], [0.58, 2.849, 1.173], [9.031, 3.442, 2.643], [0.95, 0.236, 5.453], [7.775, 4.759, 9.535], [7.036, 4.032, 3.888], [4.764, 3.537, 5.309], [2.961, 8.678, 10.199], [5.607, 1.259, 6.501], [3.461, 3.233, 7.622], [1.779, 3.688, 9.712], [6.988, 2.632, 0.992], [0.156, 5.826, 3.67], [0.169, 8.458, 9.759], [4.807, 4.866, 3.075], [4.414, 3.306, 10.044], [7.642, 4.065, 6.975], [4.24, 10.087, 1.53], [0.551, 8.766, 3.553], [9.529, 2.844, 9.109], [5.558, 8.234, 10.209], [6.407, 8.062, 2.125], [8.837, 5.979, 1.398], [9.013, 8.064, 7.449], [7.011, 0.004, 2.787], [5.494, 0.971, 10.352], [4.098, 7.641, 6.608], [2.66, 6.698, 3.802], [0.973, 0.334, 8.166], [5.319, 1.899, 2.685], [6.253, 5.863, 0.71], [3.995, 6.922, 1.389], [7.469, 9.993, 0.053], [3.537, 0.159, 6.855], [3.445, 5.438, 6.286], [5.45, 5.041, 8.17], [2.473, 8.93, 5.306], [4.749, 10.464, 4.578], [1.186, 7.128, 1.322], [1.005, 6.802, 6.056], [1.746, 8.566, 7.856], [2.5, 4.675, 1.549], [5.885, 5.931, 5.294], [9.568, 0.562, 9.933], [8.127, 7.323, 10.01], [3.082, 2.113, 1.224], [3.262, 0.389, 9.484], [0.56, 2.232, 3.744], [1.257, 10.426, 0.652], [9.374, 1.063, 2.035], [2.351, 0.167, 3.237], [1.661, 3.879, 5.576], [5.595, 9.902, 8.388], [2.921, 6.034, 9.347], [0.141, 5.054, 7.524], [7.143, 9.54, 5.845], [9.487, 4.397, 5.153], [10.226, 2.204, 6.639]], "Si": [[2.06, 3.348, 0.78], [4.215, 1.08, 5.603], [10.257, 2.413, 2.442], [1.546, 9.784, 4.248], [6.832, 4.165, 8.33], [5.547, 7.292, 1.008], [5.616, 4.621, 4.42], [3.272, 3.792, 6.045], [7.769, 5.873, 0.155]], "Zr": [[7.422, 8.828, 8.905], [5.181, 9.242, 6.545], [7.744, 1.527, 10.0], [8.746, 5.466, 3.549], [4.558, 1.581, 8.592], [0.253, 7.16, 8.053], [7.439, 2.131, 2.977]]}}, "structure_relaxed_by_dft": {"cubic_cell_side_angstrom": 10.525, "positions_angstrom": {"Al": [[2.605, 7.055, 0.168], [8.776, 3.131, 6.075], [0.419, 5.177, 5.674], [10.058, 10.291, 0.853], [1.629, 9.66, 9.47], [2.694, 7.091, 5.607], [5.131, 6.193, 6.848], [10.064, 7.291, 0.484], [5.046, 2.382, 0.928], [7.355, 0.706, 6.305], [7.881, 7.863, 6.084], [7.616, 9.242, 1.737], [2.647, 0.395, 1.547], [5.23, 0.117, 2.867], [1.009, 2.093, 5.372], [4.471, 9.715, 10.22], [10.011, 1.283, 8.262], [1.062, 7.163, 3.1], [3.434, 5.68, 2.572], [1.83, 9.972, 6.831], [0.066, 4.268, 9.093], [3.467, 4.43, 9.022]], "O": [[8.197, 0.587, 7.86], [7.963, 1.816, 5.109], [6.509, 2.599, 8.684], [9.313, 8.777, 1.476], [6.475, 7.567, 7.261], [8.312, 7.033, 4.652], [10.398, 5.919, 9.795], [2.95, 2.05, 5.37], [0.584, 2.834, 1.155], [9.021, 3.437, 2.622], [0.958, 0.236, 5.448], [7.766, 4.759, 9.519], [7.036, 4.033, 3.886], [4.76, 3.521, 5.297], [2.966, 8.667, 10.196], [5.604, 1.272, 6.497], [3.458, 3.23, 7.612], [1.778, 3.685, 9.685], [6.976, 2.648, 0.995], [0.166, 5.813, 3.704], [0.181, 8.453, 9.762], [4.806, 4.857, 3.06], [4.404, 3.317, 10.041], [7.627, 4.073, 6.957], [4.243, 10.076, 1.526], [0.548, 8.749, 3.57], [9.52, 2.838, 9.108], [5.566, 8.224, 10.196], [6.392, 8.052, 2.136], [8.84, 5.974, 1.402], [9.002, 8.072, 7.457], [7.006, 0.004, 2.802], [5.49, 0.979, 10.344], [4.085, 7.624, 6.631], [2.665, 6.692, 3.799], [0.983, 0.347, 8.157], [5.316, 1.896, 2.683], [6.253, 5.855, 0.715], [3.987, 6.907, 1.382], [7.463, 9.992, 0.082], [3.539, 0.168, 6.857], [3.44, 5.428, 6.27], [5.431, 5.037, 8.171], [2.492, 8.926, 5.303], [4.745, 10.457, 4.574], [1.185, 7.113, 1.333], [1.01, 6.808, 6.049], [1.754, 8.567, 7.856], [2.494, 4.663, 1.545], [5.869, 5.925, 5.289], [9.555, 0.531, 9.896], [8.129, 7.323, 10.006], [3.085, 2.104, 1.221], [3.255, 0.385, 9.481], [0.536, 2.207, 3.732], [1.252, 10.421, 0.652], [9.35, 1.057, 1.994], [2.356, 0.162, 3.227], [1.646, 3.876, 5.56], [5.59, 9.899, 8.385], [2.907, 6.034, 9.329], [0.135, 5.055, 7.503], [7.129, 9.527, 5.854], [9.472, 4.378, 5.141], [10.205, 2.196, 6.631]], "Si": [[2.065, 3.337, 0.762], [4.212, 1.084, 5.601], [10.241, 2.401, 2.417], [1.554, 9.774, 4.244], [6.82, 4.162, 8.319], [5.539, 7.282, 1.008], [5.609, 4.613, 4.412], [3.258, 3.782, 6.029], [7.77, 5.869, 0.155]], "Zr": [[7.424, 8.842, 8.908], [5.164, 9.224, 6.543], [7.751, 1.544, 10.002], [8.734, 5.453, 3.546], [4.554, 1.583, 8.588], [0.266, 7.154, 8.049], [7.433, 2.124, 2.976]]}}, "run_times": ["melt and quench on the learned potential PET-MAD-S 1.6 (with VASP's single points, to correct its pressure), 6 runs (100 to 103 atoms): 4,737 to 6,498 s each on 4 vCPUs (AMD EPYC).", "r²SCAN+rVV10 relaxation in VASP, 6 runs (100 to 103 atoms): 136 to 850 s each on 16 vCPUs (AMD EPYC, Intel Xeon).", "r²SCAN response to a field in VASP, 4 runs (100 to 103 atoms): 508 to 2,015 s each on 16 vCPUs (AMD EPYC, Intel Xeon).", "r²SCAN+rVV10 force constants in VASP, 4 runs (100 to 103 atoms): 256 to 538 s each on 16 vCPUs (AMD EPYC).", "r²SCAN+rVV10 elastic constants in VASP, 6 runs (100 to 103 atoms): 590 to 1,055 s each on 16 vCPUs (AMD EPYC, Intel Xeon).", "HSE06 levels in VASP, 4 runs (100 to 103 atoms): 132 to 207 s each on 16 vCPUs (AMD EPYC).", "r²SCAN optical spectrum in VASP, 4 runs (100 to 103 atoms): 444 to 704 s each on 16 vCPUs (AMD EPYC)."]}